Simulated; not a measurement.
{"material": "amorphous Hf₉₀La₁₀ oxide", "family": "amorphous high-κ oxides", "design": {"base": "Hf", "second": "La", "second_percent": 10, "third": null, "third_percent": 0, "fourth": null, "fourth_percent": 0, "nitrogen": 0}, "nominal_atomic_percent": {"Hf": 30.51, "La": 3.39, "O": 66.1}, "method": "One cell of this glass, which learned potentials quenched from the melt and DFT then relaxed. One cell's values scatter about the glass's. Springs kept the hot anions from pairing. So fast a quench leaves more disorder than a real glass has, and the composition may really crystallise or unmix. VASP then calculated the cells in r²SCAN+rVV10 at one k-point, without spin. A learned potential proposes how the ions follow a strain or a field, and directions in which it slides are pinned. That can leave one cell's modulus a fifth too high. The moduli are Voigt's averages, an upper bound. Neighbours are counted within 1.32 times the cation's usual distance to its three nearest anions, and their means are over the cations. The mean bond length averages each kind of bond's median. The formation energy is from the elements' crystals and molecules, with no correction. The electrons' responses are plain r²SCAN's. The spectrum is of independent electrons on a finer mesh, with the empty bands raised by HSE06's shift. Tauc's line is fitted where α is 30,000 to 200,000 per cm, and no gap is given where it ends well below the cells' lowest transitions. The index is at 633 nm, from ε∞ in a finite field, with that spectrum's dispersion.", "check_against_measurements": {"summary": "Against measurements on dense films and bulk glasses of oxides and oxynitrides, this method's mean error, and its root-mean-square error in a change, were: density 1% low and 5% (45 cases); Young's modulus 18% low and 21% (29 cases); index 1% high and 3% (34 cases); dielectric constant κ 3% low and 37% (76 cases); Tauc gap 13% low and 23% (31 cases, and 1 with no value). Over amorphous materials of all sorts, they were 1% high and 2% for 50 bond lengths, and 1% high and 13% for 53 coordination numbers. No formation energy or thermal conductivity was compared.", "properties": {"density": {"bar": "met", "least_change_taken_as_resolved": "12%"}, "Young's modulus": {"bar": "missed, with an error in a change of 21% (23% among films), against a bar of 11% and 64% for predicting no change", "least_change_taken_as_resolved": "26%"}, "refractive index": {"bar": "missed, with an error in a change of 4.1% among films, against a bar of 3.5% and 19% for predicting no change", "least_change_taken_as_resolved": "7%"}, "dielectric constant κ": {"bar": "missed, with an error in a change of 37% (45% among films), against a bar of 15% and 90% for predicting no change", "least_change_taken_as_resolved": "57%"}, "Tauc gap": {"bar": "missed, with an error in a change of 23%, against a bar of 9% and 39% for predicting no change", "least_change_taken_as_resolved": "26%"}, "mean bond length": {"bar": "missed, with an error in a change of 2.7% among films, against a bar of 2% and 22% for predicting no change", "least_change_taken_as_resolved": "4%"}, "mean coordination number": {"bar": "missed, with an error in a change of 13% (15% among films), against a bar of 10% and 69% for predicting no change", "least_change_taken_as_resolved": "17%"}}}, "atoms_in_the_cell": {"Hf": 31, "La": 2, "O": 65}, "density_g_per_cm3": 9.258, "youngs_modulus_gpa": 132.946, "mean_coordination": 6.455, "mean_bond_length_angstrom": 2.133, "formation_energy_ev_per_atom": -3.738, "bulk_modulus_gpa": 144.115, "shear_modulus_gpa": 49.376, "failures": [], "structure_from_the_learned_potential": {"cubic_cell_side_angstrom": 10.756, "positions_angstrom": {"Hf": [[9.894, 3.221, 0.175], [10.039, 0.623, 2.084], [7.728, 5.596, 2.577], [7.109, 7.497, 5.791], [1.985, 7.86, 8.889], [1.509, 3.352, 2.78], [8.629, 0.171, 5.788], [0.523, 6.511, 0.745], [10.62, 8.31, 6.31], [4.373, 8.571, 0.757], [6.801, 10.587, 2.78], [4.032, 5.893, 3.74], [3.94, 5.306, 0.381], [9.759, 6.035, 8.344], [9.006, 2.861, 7.482], [5.225, 5.885, 7.753], [4.76, 2.38, 9.116], [1.551, 3.374, 8.994], [6.347, 9.703, 8.279], [9.854, 8.06, 3.199], [6.983, 4.718, 10.248], [4.779, 2.369, 1.922], [6.371, 3.909, 5.171], [4.983, 0.764, 5.331], [3.351, 3.248, 6.046], [3.508, 8.339, 5.957], [9.65, 0.18, 9.08], [9.485, 2.749, 4.259], [2.473, 0.113, 3.255], [1.032, 5.424, 5.557], [2.221, 0.296, 0.042]], "La": [[7.742, 8.117, 0.241], [1.405, 0.538, 6.8]], "O": [[1.2, 2.291, 10.682], [1.733, 8.962, 7.148], [1.0, 10.547, 1.621], [5.935, 5.334, 3.664], [7.493, 9.382, 6.543], [0.155, 4.159, 4.232], [10.149, 1.717, 5.917], [9.441, 1.154, 0.174], [2.574, 6.716, 4.988], [0.864, 4.687, 1.443], [2.383, 9.566, 4.76], [4.65, 0.236, 3.401], [0.027, 7.454, 9.703], [6.558, 6.087, 1.073], [9.855, 4.609, 6.903], [5.099, 7.542, 4.943], [3.005, 9.223, 9.946], [6.782, 0.099, 4.791], [6.055, 9.011, 1.826], [2.828, 1.89, 2.26], [6.907, 5.566, 6.386], [10.659, 2.08, 8.412], [8.804, 9.633, 2.09], [3.314, 9.984, 1.565], [7.881, 2.619, 5.767], [10.14, 2.706, 2.163], [8.362, 4.264, 1.014], [0.735, 1.356, 3.608], [2.973, 1.443, 5.171], [9.002, 7.352, 6.953], [5.693, 8.856, 9.996], [10.109, 10.091, 7.177], [4.523, 4.891, 5.971], [8.275, 0.956, 7.736], [5.237, 2.733, 3.936], [9.818, 9.466, 4.741], [8.72, 0.948, 3.639], [9.297, 6.723, 1.654], [6.487, 1.337, 1.668], [0.792, 7.809, 2.15], [3.92, 1.438, 10.714], [8.022, 7.242, 3.898], [3.637, 4.313, 2.154], [0.86, 10.512, 9.359], [8.036, 4.059, 3.818], [2.974, 2.079, 7.987], [0.088, 4.696, 9.673], [5.403, 3.576, 0.319], [8.103, 6.226, 9.454], [5.73, 0.769, 8.701], [8.462, 3.433, 9.368], [3.464, 7.062, 7.698], [1.784, 4.112, 6.981], [5.2, 2.44, 6.482], [2.404, 6.603, 10.544], [10.683, 6.986, 4.741], [3.251, 4.125, 9.639], [5.94, 4.021, 8.516], [4.6, 9.991, 6.609], [8.181, 9.599, 9.315], [0.752, 6.658, 7.317], [3.985, 6.898, 1.925], [5.206, 6.079, 9.791], [2.569, 4.266, 4.384], [6.032, 7.688, 7.57]]}}, "structure_relaxed_by_dft": {"cubic_cell_side_angstrom": 10.711, "positions_angstrom": {"Hf": [[9.871, 3.216, 0.182], [9.972, 0.618, 2.068], [7.68, 5.562, 2.566], [7.106, 7.462, 5.772], [1.961, 7.837, 8.866], [1.517, 3.336, 2.757], [8.588, 0.179, 5.752], [0.523, 6.485, 0.735], [10.587, 8.287, 6.269], [4.323, 8.511, 0.734], [6.761, 10.536, 2.75], [4.01, 5.88, 3.765], [3.983, 5.287, 0.418], [9.704, 6.011, 8.307], [8.975, 2.846, 7.442], [5.195, 5.861, 7.718], [4.751, 2.384, 9.082], [1.558, 3.376, 8.959], [6.315, 9.666, 8.235], [9.809, 8.025, 3.176], [6.966, 4.697, 10.198], [4.745, 2.319, 1.904], [6.359, 3.887, 5.157], [4.961, 0.77, 5.278], [3.337, 3.235, 6.011], [3.519, 8.298, 5.967], [9.607, 0.169, 9.047], [9.467, 2.734, 4.237], [2.435, 0.1, 3.244], [1.007, 5.399, 5.54], [2.214, 0.297, 0.065]], "La": [[7.68, 8.088, 0.248], [1.416, 0.542, 6.796]], "O": [[1.202, 2.291, 10.652], [1.733, 8.93, 7.116], [0.968, 10.482, 1.622], [5.905, 5.284, 3.649], [7.477, 9.345, 6.506], [0.162, 4.152, 4.19], [10.123, 1.72, 5.905], [9.394, 1.162, 0.163], [2.548, 6.7, 5.004], [0.846, 4.661, 1.426], [2.412, 9.52, 4.754], [4.634, 0.275, 3.329], [0.013, 7.431, 9.664], [6.461, 6.026, 1.081], [9.821, 4.595, 6.84], [5.071, 7.498, 4.898], [3.001, 9.215, 9.891], [6.74, 0.068, 4.759], [5.992, 8.965, 1.804], [2.788, 1.842, 2.218], [6.893, 5.533, 6.372], [10.625, 2.078, 8.391], [8.746, 9.586, 2.061], [3.278, 9.915, 1.569], [7.849, 2.562, 5.733], [10.1, 2.695, 2.154], [8.333, 4.257, 1.015], [0.708, 1.352, 3.602], [2.946, 1.442, 5.124], [8.96, 7.322, 6.909], [5.652, 8.806, 9.932], [10.064, 10.05, 7.141], [4.504, 4.878, 5.936], [8.24, 0.956, 7.713], [5.206, 2.699, 3.949], [9.794, 9.448, 4.698], [8.668, 0.946, 3.628], [9.257, 6.687, 1.636], [6.492, 1.344, 1.64], [0.802, 7.774, 2.151], [3.924, 1.424, 10.687], [7.975, 7.218, 3.87], [3.617, 4.238, 2.147], [0.861, 10.461, 9.324], [8.021, 4.057, 3.831], [2.964, 2.074, 7.966], [0.112, 4.708, 9.635], [5.396, 3.547, 0.311], [8.048, 6.228, 9.408], [5.719, 0.771, 8.689], [8.461, 3.462, 9.316], [3.438, 7.023, 7.691], [1.775, 4.093, 6.961], [5.17, 2.417, 6.47], [2.434, 6.611, 10.521], [10.623, 6.948, 4.712], [3.255, 4.126, 9.611], [5.936, 3.997, 8.462], [4.59, 9.971, 6.597], [8.149, 9.54, 9.271], [0.739, 6.641, 7.302], [3.954, 6.849, 1.949], [5.207, 6.051, 9.736], [2.557, 4.259, 4.371], [5.959, 7.676, 7.49]]}}, "run_times": ["melt and quench on the learned potential PET-MAD-S 1.6, 3 runs (100 atoms): 3,372 to 4,160 s each on 4 vCPUs (Intel Xeon).", "r²SCAN+rVV10 relaxation in VASP, 6 runs (98 to 103 atoms): 392 to 851 s each on 16 vCPUs (AMD EPYC, Intel Xeon).", "r²SCAN response to a field in VASP, 4 runs (98 to 100 atoms): 1,758 to 3,308 s each on 16 vCPUs (AMD EPYC).", "r²SCAN+rVV10 force constants in VASP, 4 runs (98 to 100 atoms): 791 to 1,773 s each on 16 vCPUs (AMD EPYC, Intel Xeon).", "r²SCAN+rVV10 elastic constants in VASP, 6 runs (98 to 103 atoms): 1,070 to 2,668 s each on 16 vCPUs (AMD EPYC, Intel Xeon).", "HSE06 levels in VASP, 4 runs (98 to 100 atoms): 234 to 376 s each on 16 vCPUs (AMD EPYC, Intel Xeon).", "r²SCAN optical spectrum in VASP, 4 runs (98 to 100 atoms): 678 to 1,251 s each on 16 vCPUs (AMD EPYC, Intel Xeon).", "melt and quench on the learned potential PET-MAD-S 1.6 (with VASP's single points, to correct its pressure), 3 runs (98 to 103 atoms): 6,400 to 6,987 s each on 4 vCPUs (AMD EPYC)."]}